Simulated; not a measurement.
{"formula": "NdPt2", "space_group": "Fd-3m", "property": "relaxed structure and ground state", "method": {"name": "B3LYP", "program": "our DFT code", "in_general": "The crystal is relaxed with density functional theory in our DFT code, a plane-wave PAW code, using B3LYP, a hybrid functional that was fitted to molecules, with a fifth of exact exchange, with spin. DFT starts from a learned potential's guess (PET-MAD or PET-OMat) where that lies near the starting structure, and from the starting structure too where the guess goes far. A few collinear magnetic orders are tried wherever a moment survives, and the relaxation keeps the starting symmetry unless such an order lowers it. All this is at 0 K, for perfectly ordered crystals, without zero-point energy, spin–orbit coupling, a Hubbard U or long-range dispersion forces. Here r²SCAN relaxes each crystal first and searches its magnetic orders. B3LYP then relaxes it again on a coarser k-mesh, and its energy is corrected to the usual mesh by the change that r²SCAN shows between the two. In HSE06, where we tested it, that leaves an error of about 2 meV per atom in an insulator, and up to 20 in a metal. Where both functionals give a crystal no moments and a gap of over 0.15 eV, and r²SCAN shows that the coarser mesh displaces its structure, that is corrected in the same way.", "caveats": ["Holding 4f in the core can leave false steps in formation energy against La and Lu, which keep it in the valence. We haven't measured them in B3LYP. A frozen 4f shell overstates the lanthanides' contraction. In our r²SCAN tests against measured cells, insulators' volumes were typically 2% too large with Pr or Nd and 1 to 2% too small with Dy to Tm, against 0.5% too large with Y, La or Lu.", "Our PAW files hold the 4f electrons of Nd in the core, as those of a trivalent ion, so its 4f moments and levels are left out unless a method treats that shell by name."]}, "notes": ["Nd is calculated as trivalent, with its 4f electrons held in the core, so their moment and levels are left out. Its PAW file is pslibrary's, regenerated by Quantum ESPRESSO 7.5's atomic code with an added f projector that was set by agreement with VASP.", "Holding 4f in the core can leave false steps in formation energy against La and Lu, which keep it in the valence. We haven't measured them in B3LYP. A frozen 4f shell overstates the lanthanides' contraction. In our r²SCAN tests against measured cells, insulators' volumes were typically 2% too large with Pr or Nd and 1 to 2% too small with Dy to Tm, against 0.5% too large with Y, La or Lu.", "B3LYP began from r²SCAN's result, and ran on a coarser k-mesh. Its energy is corrected to the usual mesh by the change that r²SCAN shows between the two, which in a metal leaves it uncertain by 5 to 20 meV per atom."], "values": {"volume_Å3_per_atom": 20.34, "density_g_per_cm3": 14.55, "formation_energy_eV_per_atom": -1.217, "band_gap_eV": 0.0, "magnetic_order_without_4f_moments": "none"}, "structure": {"origin_choice": 2, "cell": {"a": 7.873}, "sites": [["Nd", "8a", 0.125, 0.125, 0.125], ["Pt", "16d", 0.5, 0.5, 0.5]], "relaxed_in": "B3LYP", "starting_structure": "a measured one from the Crystallography Open Database", "before_relaxation": {"space_group": "Fd-3m", "origin_choice": 2, "cell": {"a": 7.694}, "sites": [["Nd", "8a", 0.125, 0.125, 0.125], ["Pt", "16d", 0.5, 0.5, 0.5]]}}, "measured": ["Measured at an unlisted temperature: a = 7.694 Å (Compton and Matthias, Acta Crystallographica 12, 651, 1959; COD 2310887). The relaxed volume is 7.1% larger."], "notes_on_the_results": {"notes": ["Relaxed NdPt₂: space group Fd-3m, 6 atoms in the primitive cell, 20.34 Å³ per atom, 14.55 g/cm³", "Neighbours: Nd has 12 Pt at 3.26 Å and 4 Nd at 3.41 Å. Pt has 6 Pt at 2.78 Å and 6 Nd at 3.26 Å [icosahedron].", "Formation energy: −1.217 eV per atom, from double hcp Nd (space group P6_3/mmc) and fcc Pt (space group Fm-3m, ferromagnetic in the lowest state that our search found in B3LYP, unlike the real metal).", "Magnetism: no moments. Nd's 4f moment is left out, since its 4f electrons are held in the core. No lower state with moments came from a search in r²SCAN, or from a start with high spins in B3LYP.", "r²SCAN had relaxed the crystal to 19.45 Å³ per atom.", "Band gap (B3LYP): none, so it is a metal."]}, "run_times": {"this_calculation": ["The learned potential PET-OMat, first guess at the structure, which DFT may not use (6 atoms): 8 s on 4 vCPUs (Intel Xeon).", "Our DFT code, r²SCAN single point, 7 runs (6 atoms): from 3 s (5×5×5 k-mesh) to 6 s (9×9×9 k-mesh) on 4 vCPUs (AMD EPYC), summing to 36 s.", "Our DFT code, r²SCAN relaxation (6 atoms, 7×7×7 k-mesh, 4 steps): 7 s on 4 vCPUs (AMD EPYC).", "Our DFT code, B3LYP single point, 3 runs (6 atoms, 5×5×5 k-mesh): from 22 s to 49 s (spin-polarised) on 16 vCPUs (AMD EPYC), summing to 1.8 min.", "Our DFT code, B3LYP relaxation (6 atoms, 5×5×5 k-mesh, 5 steps): 2.6 min on 16 vCPUs (AMD EPYC).", "Together these used 74 vCPU-minutes."]}}